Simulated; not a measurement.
{"formula": "Ba6Ni5O15", "space_group": "R32", "property": "lattice thermal conductivity", "of": {"temperature_K": 600}, "method": {"name": "the phonons' Boltzmann equation with three-phonon, four-phonon and isotope scattering but none by spins, and wave-like tunnelling between branches, on forces from r²SCAN+U", "program": "The DFT code, phono3py 4.13 and FourPhonon 1.3, with our own scripts for the force constants", "known_error": "In our tests near 300 K, some in PBEsol, crystals that were too anharmonic for this method or had imaginary modes came out at 0.3 to 4 times the measured value."}, "notes": ["The crystal is taken as perfectly ordered, and any mixing of its elements on one kind of site, as in a solid solution, would usually lower the conductivity, and greatly if their masses differ widely.", "The forces are those of the ferromagnetic state that was calculated, at 0 K. Heat that the spins carry is left out, and so is their scattering of phonons. That scattering would lower the lattice's part, above all where the spins are disordered. In our test at 300 K, MnF₂, MnO and MnTe, and NiO and Fe₂O₃ with a U, came out at 0.7 to 1.4 times their measured conductivities, but Cr₂O₃ at 3.4 times.", "Wavevectors q are in the reciprocal axes of the conventional cell.", "The remaining notes are on the crystal's structure and ground state.", "In our tests on oxides of divalent Mn or Ni, the gap in r²SCAN with a U was mostly too narrow, by up to 1.8 eV.", "r²SCAN+U can choose the wrong magnetic order, or give one to a crystal that really has none."], "caution": "Some of these results are doubtful; see the notes after them.", "values": {"conductivity_W_per_m_K": null}, "structure": {"cell": {"a": 9.937, "c": 12.726}, "sites": [["Ba", "9d", 0.6487, 0, 0], ["Ba", "9e", 0.3355, 0, 0.5], ["Ni", "3a", 0, 0, 0], ["Ni", "6c", 0, 0, 0.2099], ["Ni", "6c", 0, 0, 0.4049], ["O", "9e", 0.8564, 0, 0.5], ["O", "18f", 0.0076, 0.1499, 0.6865], ["O", "18f", 0.0141, 0.8596, 0.1239]], "relaxed_in": "r²SCAN+U (U = 2.4 eV on Ni)", "starting_structure": "a calculated one from the Materials Project"}, "ground_state": {"method": "r²SCAN+U", "program": "dft", "energy_above_hull_meV_per_atom": 0, "magnetic_order": "ferromagnetic", "kind_of_order_is_decided_in_this_method": false}, "notes_on_the_results": {"notes": ["The conductivity isn't settled, since at 600 K the calculated widths of its phonons are on average 14.4% of their frequencies, and we trust this perturbation theory only up to 8%. The fitted force constants give no imaginary phonon.", "The solution itself came to 1.31 W/(m K), as a mean over directions. That and the figures below may be far off, and count as no values. In our tests, crystals that were too anharmonic mostly came out at 0.4 to 0.9 times their measured conductivities, but CuI at 4 times. The force constants were fitted to the forces in 52 randomly displaced supercells, with Born charges found by perturbation theory with PBEsol+U, on the crystal as relaxed in that.", "By direction, the solution came to 1.11 W/(m K) in the plane of a and b, and 1.72 along c.", "The heat capacity is 2.78 MJ/(m³ K). In displacements as large as classical thermal motion's, the cubic forces are 21% of the harmonic ones. The strongest bonds set that figure, which says little of a loosely held atom. Over all the modes, most of which carry little heat, the phonons' widths are on average 14.4% of their frequencies. Four-phonon collisions make 11% of the scattering of those that carry the heat.", "Half of the heat is carried by phonons below 40 cm⁻¹, and nine tenths below 314, in a spectrum that reaches 660 and whose widest gap runs from 510 to 551. Half is carried by free paths of over 14 nm, in modes that hold 0.35% of the heat capacity. Half is carried by phonons that are faster than 2.6 km/s, and half by those that live longer than 4.4 ps. These medians follow whichever modes still carry the heat, so more scattering can raise them.", "By frequency, in steps of 50 cm⁻¹ from zero, the shares of the heat are 62, 23, 2, 1, 1, 0, 1, 2, 2 and 1%, with 4% above 500. By branch, counted from the lowest at each wavevector, the first 6 carry 27, 30, 26, 1, 1 and 0%, and the other 72 together 16%.", "These are the 8 modes with the largest shares of the heat on this mesh of 225 wavevectors, each with its number of equivalent wavevectors, its frequency, speed and lifetime, and their joint share: branch 3 at q = (1/5, 0, 0), ×6, 40 cm⁻¹, 5.0 km/s, 9.6 ps, 16.3%; branch 2 at q = (1/5, 0, 0), ×6, 21 cm⁻¹, 2.8 km/s, 15 ps, 7.6%; branch 1 at q = (1/5, 0, 0), ×6, 19 cm⁻¹, 2.5 km/s, 12 ps, 4.8%; branch 1 at q = (1/5, 0, 1/3), ×6, 30 cm⁻¹, 2.5 km/s, 8.2 ps, 3.5%; branch 1 at q = (0, 1/5, 1/3), ×6, 30 cm⁻¹, 2.6 km/s, 7.5 ps, 3.3%; branch 2 at q = (0, 1/5, 1/3), ×6, 37 cm⁻¹, 2.9 km/s, 6.1 ps, 3.3%; branch 3 at q = (1/5, 1/5, 0), ×6, 68 cm⁻¹, 4.2 km/s, 3.4 ps, 3.2%; branch 2 at q = (1/5, 0, 1/3), ×6, 37 cm⁻¹, 3.0 km/s, 5.4 ps, 3.1%. The modes nearest Γ also stand for the longer waves that the mesh misses, so their shares, and those of the lowest frequencies, depend on the mesh.", "It would be 8% higher without four-phonon scattering, the same with one isotope of each element, and the same by relaxation times. Tunnelling between modes gives 43% of it, or 0.56 W/(m K), which is left out of the shares of the heat above. Tunnelling isn't calculated again for any figure in grains, with one isotope or without four-phonon scattering. Our own correction for the longest sound waves, which phono3py's mesh samples poorly, gives 12% of the conductivity. In grains of 100 nm, whose walls scatter every phonon, it is 1.17 W/(m K), or 89% as much.", "At 600 K its phonons are strongly damped. Heat then also shifts their frequencies, which is left out, and can change the value by a third or more.", "A separate calculation of its harmonic spectrum, by frozen waves, found no imaginary mode at its own wavevectors.", "The remaining notes are on the crystal's structure and ground state.", "The magnetic order is undecided, since the lowest states are too close to rank with confidence. The spins lie 7.1 Å or more apart and hardly couple, so they would be paramagnetic at all but the lowest temperatures."]}, "run_times": {"this_property": ["Drawing of randomly displaced supercells: 2 s on 4 vCPUs (AMD EPYC).", "r²SCAN+U single point, 58 runs (spin-polarised): from 36 s (78 atoms, 6 k-points) to 4.9 min (130 atoms, 12 k-points) on 16 vCPUs (AMD EPYC), summing to 1.7 h.", "PBEsol+U single point, 2 runs (26 atoms, spin-polarised): 26 s (32 k-points) and 55 s (108 k-points) on 4 vCPUs (AMD EPYC).", "PBEsol+U relaxation (26 atoms, 32 k-points, spin-polarised, 7 steps): 20 s on 16 vCPUs (AMD EPYC).", "PBEsol+U single point with band energies, 3 runs (26 atoms, 108 k-points, spin-polarised): from 24 s (bands at 11 k-points) to 46 s (bands at 43 k-points) on 16 vCPUs (AMD EPYC), summing to 1.8 min.", "PBEsol+U DFPT permittivity and Born charges with their ground state (26 atoms, 80 k-points, 96-point k-mesh for the field's response in a reduced basis, spin-polarised): 9.3 min on 16 vCPUs (AMD EPYC).", "phono3py and FourPhonon, phonon Boltzmann transport with three-phonon scattering and randomly sampled four-phonon processes, after a fit of force constants to given forces (26 atoms, 225 three-phonon q-points): 4.3 min on 16 vCPUs (Intel Xeon).", "Together these used 32 vCPU-hours."]}}